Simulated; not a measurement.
{"formula": "CsCoRe2O8", "space_group": "C2/m", "property": "relaxed structure and formation energy", "method": {"name": "r²SCAN+U (U = 2.3 eV on Co)", "program": "our DFT code", "known_error": "On oxides and halides with a U in our tests, it missed measured formation enthalpies by 0.03 eV per atom and volumes by 1% on average. Its competing phases and elements may have used any of our builds. Put on one zero, their energies agreed within 0.13 meV per atom in nine of ten, but about one magnetic run in fifty ended in another state."}, "notes": ["A learned potential took the relaxation's first steps, and DFT finished it. No distortion of lower symmetry was looked for, except any that an order of spins or orbitals brings, so the crystal may be unstable against one.", "The values with spin–orbit coupling rest on a further run, with no atom moved and the spins started along c. All the others leave it out. In our tests on six compounds, our DFT code and VASP differed by 0.01 eV per atom on average in the coupling's effect on the formation energy.", "The hull is built from a list of measured and predicted phases of these elements, in the same method. Most of those were relaxed by a learned potential and then loosely by DFT, which in a few left the potential's cell as it was.", "The energies of the metals with a U, and of O₂, F₂ and Cl₂, each have a shift that is fitted to measured formation enthalpies.", "A label such as O1 counts that element's sites, in the structure's order.", "The formation energy is relative to bcc Cs, Co's fitted energy, hcp Re and O₂'s fitted energy.", "Our list of phases has no other structure of this formula, so none was compared.", "In our tests on oxides, the gap in r²SCAN with a U missed measured ones by 0.5 eV on average, and was about as often too wide as too narrow.", "r²SCAN+U can choose the wrong magnetic order, or give one to a crystal that really has none."], "caution": "Some of these results are doubtful; see the notes after them.", "structure": {"cell": {"a": 9.269, "b": 5.898, "c": 8.427, "beta": 95.03}, "sites": [["Cs", "2a", 0, 0, 0], ["Co", "2c", 0, 0, 0.5], ["Re", "4i", 0.369, 0, 0.7], ["O", "4i", 0.2142, 0, 0.5692], ["O", "4i", 0.3231, 0, 0.8954], ["O", "8j", 0.0293, 0.2573, 0.33]], "relaxed_in": "r²SCAN+U (U = 2.3 eV on Co)", "before_relaxation": {"source": "a calculated one from the Alexandria database", "space_group": "C2/m", "cell": {"a": 9.625, "b": 5.932, "c": 8.565, "beta": 93.76}, "sites": [["Cs", "2a", 0, 0, 0], ["Co", "2c", 0, 0, 0.5], ["Re", "4i", 0.3571, 0, 0.7043], ["O", "4i", 0.1996, 0, 0.5883], ["O", "4i", 0.3223, 0, 0.9038], ["O", "8j", 0.0462, 0.2549, 0.3347]]}}, "values": {"formation_energy_eV_per_atom": -1.846, "energy_above_hull_meV_per_atom": 62, "band_gap_eV": 0.89, "gap_is_direct": true, "least_direct_gap_eV": 0.89, "density_g_per_cm3": 5.01, "volume_Å3_per_atom": 19.12, "magnetic_order": "ferromagnetic", "kind_of_order_is_decided_in_this_method": false, "net_moment_μB_per_formula_unit": 2.0, "formation_energy_with_spin_orbit_eV_per_atom": -1.834, "band_gap_with_spin_orbit_eV": 0.85, "dimensions_of_bonding": 3, "is_polar": false, "nearest_neighbours_Å": {"Re–O": 1.73, "Co–O": 2.02, "Cs–O": 3.16}, "neighbours": {"Cs": "10 O (4 at 3.16, 2 at 3.19 and 4 at 3.45 Å)", "Co": "6 O (2 at 2.02 and 4 at 2.12 Å) [CoO₆ octahedron]", "Re": "4 O (1 at 1.73 and 3 at 1.74 Å) [ReO₄ tetrahedron]", "O1": "1 Re at 1.73 Å and 1 Co at 2.02 Å (Re–O–Co 157°)", "O2": "1 Re at 1.74 Å and 3 Cs (1 at 3.19 and 2 at 3.45 Å)", "O3": "1 Re at 1.74 Å, 1 Co at 2.12 Å (Re–O–Co 142°) and 1 Cs at 3.16 Å"}, "shortest_distances_of_other_pairs_Å": {"Co–Re": 3.66}, "lowest_mixture_of_other_formulas": [{"formula": "CsReO4", "space_group": "Pnma", "share_of_atoms": 0.5, "formation_energy_eV_per_atom": -2.154, "structure_is_from": "the Materials Project"}, {"formula": "ReO3", "space_group": "Pm-3m", "share_of_atoms": 0.333, "formation_energy_eV_per_atom": -1.876, "structure_is_from": "the Materials Project"}, {"formula": "CoO", "space_group": "P6_3mc", "share_of_atoms": 0.167, "formation_energy_eV_per_atom": -1.233, "structure_is_from": "the Materials Project"}], "energy_above_that_mixture_meV_per_atom": 62}, "notes_on_the_results": {"notes": ["Through its 6 O, Co shares corners with 6 Re. Through its 4 O, Re shares corners with 3 Co. That count leaves out Cs.", "The CoO in the mixture lies 4 meV per atom below its usual form, which is in space group Fm-3m (COD 1533087).", "The magnetic order is undecided, since the lowest states are too close to rank with confidence.", "Occupations of the d shells' natural orbitals, out of 1 for each spin, with U = 2.3 eV on Co: Co, majority 0.98, 0.97 × 2, 0.96, 0.95 and minority 0.92, 0.90, 0.85, 0.07, 0.06.", "The band gap is direct, at the zone-boundary point k = (1, 0, 0). Both edges of the gap belong to the minority spin. The valence bands are as high at the zone-boundary point k = (1, 0, −0.5), to within 0.01 eV. Here k is in the reciprocal axes of the conventional cell."]}, "run_times": {"relaxation_and_ground_state": ["The learned potential PET-OMat, first guess at the structure, which DFT may not use (12 atoms): 14 s on 4 vCPUs (AMD EPYC).", "Our DFT code, r²SCAN+U single point, 7 runs (12 atoms): from 15 s (60 k-points, spin-polarised, light settings) to 25 s (72 k-points, spin-polarised, light settings) on 4 vCPUs (Intel Xeon), summing to 2.3 min.", "Our DFT code, r²SCAN+U single point, 10 runs (spin-polarised): from 11 s (24 atoms, 32 k-points, light settings) to 25 s (24 atoms, 98 k-points) on 16 vCPUs, summing to 3.2 min.", "Our DFT code, r²SCAN+U relaxation (12 atoms, 75 k-points, spin-polarised, 11 steps): 32 s on 16 vCPUs (Intel Xeon).", "Our DFT code, r²SCAN+U single point with band energies, 2 runs (12 atoms, 196 k-points, spin-polarised): 12 s (bands at 12 k-points) and 37 s (bands at 148 k-points) on 16 vCPUs (Intel Xeon).", "Our DFT code, r²SCAN+U single point with band energies (12 atoms, 63 k-points, bands at 14 k-points, spin-polarised): 24 s on 4 vCPUs (Intel Xeon).", "Our DFT code, r²SCAN+U+SOC single point with band energies (12 atoms, 63 k-points, bands at 14 k-points): 29 s on 16 vCPUs (Intel Xeon).", "Together these used 92 vCPU-minutes."]}}